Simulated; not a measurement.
{"formula": "NiH3IO6·6H2O", "space_group": "Pc", "property": "electric field gradients and quadrupole couplings", "method": {"name": "r²SCAN+rVV10", "program": "our DFT code", "known_error": "In our tests on 74 crystals, none a known magnet or with a U, 83 quadrupole couplings lay typically 10% from the measured ones, but small ones can be far off, and in four salts with nearly degenerate d orbitals Fe's Mössbauer splittings were mostly 1.6 to 3 times too large."}, "notes": ["The gradients are for atoms at rest. Vzz is the tensor's principal value of largest size. A coupling is the size of eQVzz/h, for the isotope's tabulated quadrupole moment Q (Stone, IAEA, INDC(NDS)-0833, 2021). A site's number counts its element's sites in the structure's order.", "Spin–orbit coupling is left out, which can move the gradients at and beside I. In our tests it moved some heavy elements' by next to nothing, and Bi's in Bi₂Se₃ by over half.", "The gradient at Ni is less sure than the known error says. In our repeats of gradients over 0.3 × 10²¹ V/m² that passed our other checks, our DFT code's and VASP's sizes differed by over a quarter at 17 of 48 sites of Ni and 12 of 44 of Ir, against 4% of all others.", "The gradients are those of the magnetic state, whose order, uneven filling of the orbitals or slight distortion can give a site a gradient or an asymmetry that the structure's symmetry forbids. Where it makes a site's atoms differ, the largest is given. An NQR line leaves out the hyperfine field of that order, which would split it.", "Our tests had no ²H. Where water or a CH₃, NH₃ or NH₄ group turns, a measured coupling is an average, and can be far smaller.", "The remaining notes are on the crystal's structure and ground state.", "Without a U, the gap in r²SCAN+rVV10 of a compound with moments on an open d shell can be several times too narrow.", "r²SCAN+rVV10 can choose the wrong magnetic order, or give one to a crystal that really has none."], "caution": "Some of these results are doubtful; see the notes after them.", "structure": {"cell": {"a": 5.094, "b": 9.711, "c": 10.31, "beta": 116.9}, "sites": [["Ni", "2a", -0.0101, 0.2118, -0.001], ["H", "2a", -0.0081, 0.4205, 0.831], ["H", "2a", 0.032, 0.1177, 0.2477], ["H", "2a", 0.0417, 0.3672, 0.2723], ["H", "2a", 0.0494, 0.275, 0.7724], ["H", "2a", 0.2887, 0.01, 0.4893], ["H", "2a", 0.3094, 0.4305, 0.1427], ["H", "2a", 0.4542, 0.2965, 0.2305], ["H", "2a", 0.4615, 0.3307, 0.9367], ["H", "2a", 0.4988, 0.1344, 0.7686], ["H", "2a", 0.5349, 0.3827, 0.5767], ["H", "2a", 0.5349, 0.0999, 0.0715], ["H", "2a", 0.5363, 0.1853, 0.4129], ["H", "2a", 0.6906, 0.0025, 0.8389], ["H", "2a", 0.7259, 0.4371, 0.0023], ["H", "2a", 0.9888, 0.0116, 0.6464], ["I", "2a", 0.036, 0.2835, 0.4976], ["O", "2a", 0.0801, 0.3288, 0.8599], ["O", "2a", 0.1199, 0.1738, 0.6558], ["O", "2a", 0.2356, 0.1729, 0.4266], ["O", "2a", 0.2642, 0.3395, 0.1698], ["O", "2a", 0.3232, 0.0894, 0.0095], ["O", "2a", 0.3735, 0.3986, 0.6053], ["O", "2a", 0.6861, 0.1746, 0.3756], ["O", "2a", 0.6751, 0.3382, 0.9964], ["O", "2a", 0.7026, 0.1013, 0.8236], ["O", "2a", 0.8125, 0.4016, 0.542], ["O", "2a", 0.9288, 0.086, 0.1458], ["O", "2a", 0.932, 0.3991, 0.3244]], "relaxed_in": "r²SCAN+rVV10", "starting_structure": "a calculated one from the Materials Project"}, "values": {"sites": {"Ni": {"Vzz_1e21_V_per_m2": 1.69, "asymmetry": 0.93, "isotope": "61Ni", "quadrupole_coupling_size_MHz": 6.61, "highest_NQR_line_MHz": 3.75}, "H1": {"Vzz_1e21_V_per_m2": 3.38, "asymmetry": 0.1, "isotope": "2H", "quadrupole_coupling_size_MHz": 0.234, "highest_NQR_line_MHz": 0.181}, "H2": {"Vzz_1e21_V_per_m2": 3.13, "asymmetry": 0.12, "isotope": "2H", "quadrupole_coupling_size_MHz": 0.216, "highest_NQR_line_MHz": 0.169}, "H3": {"Vzz_1e21_V_per_m2": 3.39, "asymmetry": 0.13, "isotope": "2H", "quadrupole_coupling_size_MHz": 0.234, "highest_NQR_line_MHz": 0.183}, "H4": {"Vzz_1e21_V_per_m2": 2.98, "asymmetry": 0.12, "isotope": "2H", "quadrupole_coupling_size_MHz": 0.206, "highest_NQR_line_MHz": 0.161}, "H5": {"Vzz_1e21_V_per_m2": 3.13, "asymmetry": 0.16, "isotope": "2H", "quadrupole_coupling_size_MHz": 0.216, "highest_NQR_line_MHz": 0.171}, "H6": {"Vzz_1e21_V_per_m2": 3.24, "asymmetry": 0.12, "isotope": "2H", "quadrupole_coupling_size_MHz": 0.224, "highest_NQR_line_MHz": 0.175}, "H7": {"Vzz_1e21_V_per_m2": 3.58, "asymmetry": 0.09, "isotope": "2H", "quadrupole_coupling_size_MHz": 0.247, "highest_NQR_line_MHz": 0.191}, "H8": {"Vzz_1e21_V_per_m2": 3.37, "asymmetry": 0.13, "isotope": "2H", "quadrupole_coupling_size_MHz": 0.233, "highest_NQR_line_MHz": 0.183}, "H9": {"Vzz_1e21_V_per_m2": 3.26, "asymmetry": 0.13, "isotope": "2H", "quadrupole_coupling_size_MHz": 0.225, "highest_NQR_line_MHz": 0.176}, "H10": {"Vzz_1e21_V_per_m2": 2.71, "asymmetry": 0.15, "isotope": "2H", "quadrupole_coupling_size_MHz": 0.187, "highest_NQR_line_MHz": 0.147}, "H11": {"Vzz_1e21_V_per_m2": 3.48, "asymmetry": 0.13, "isotope": "2H", "quadrupole_coupling_size_MHz": 0.24, "highest_NQR_line_MHz": 0.188}, "H12": {"Vzz_1e21_V_per_m2": 2.67, "asymmetry": 0.13, "isotope": "2H", "quadrupole_coupling_size_MHz": 0.185, "highest_NQR_line_MHz": 0.145}, "H13": {"Vzz_1e21_V_per_m2": 3.45, "asymmetry": 0.13, "isotope": "2H", "quadrupole_coupling_size_MHz": 0.239, "highest_NQR_line_MHz": 0.187}, "H14": {"Vzz_1e21_V_per_m2": 3.02, "asymmetry": 0.15, "isotope": "2H", "quadrupole_coupling_size_MHz": 0.209, "highest_NQR_line_MHz": 0.165}, "H15": {"Vzz_1e21_V_per_m2": 2.9, "asymmetry": 0.14, "isotope": "2H", "quadrupole_coupling_size_MHz": 0.201, "highest_NQR_line_MHz": 0.158}, "I": {"Vzz_1e21_V_per_m2": 17.0, "asymmetry": 0.71, "Vzz_axis": "towards a neighbouring O", "isotope": "127I", "quadrupole_coupling_size_MHz": 283, "highest_NQR_line_MHz": 78.4}, "O1": {"Vzz_1e21_V_per_m2": -11.5, "asymmetry": 0.85, "isotope": "17O", "quadrupole_coupling_size_MHz": 7.11, "highest_NQR_line_MHz": 1.93}, "O2": {"Vzz_1e21_V_per_m2": 15.5, "asymmetry": 0.05, "isotope": "17O", "quadrupole_coupling_size_MHz": 9.6, "highest_NQR_line_MHz": 2.88}, "O3": {"Vzz_1e21_V_per_m2": 15.8, "asymmetry": 0.1, "isotope": "17O", "quadrupole_coupling_size_MHz": 9.8, "highest_NQR_line_MHz": 2.93}, "O4": {"Vzz_1e21_V_per_m2": -12.1, "asymmetry": 0.78, "isotope": "17O", "quadrupole_coupling_size_MHz": 7.46, "highest_NQR_line_MHz": 2.05}, "O5": {"Vzz_1e21_V_per_m2": -14.4, "asymmetry": 0.58, "isotope": "17O", "quadrupole_coupling_size_MHz": 8.9, "highest_NQR_line_MHz": 2.53}, "O6": {"Vzz_1e21_V_per_m2": -13.3, "asymmetry": 0.88, "isotope": "17O", "quadrupole_coupling_size_MHz": 8.26, "highest_NQR_line_MHz": 2.23}, "O7": {"Vzz_1e21_V_per_m2": -11.8, "asymmetry": 0.9, "isotope": "17O", "quadrupole_coupling_size_MHz": 7.3, "highest_NQR_line_MHz": 1.96}, "O8": {"Vzz_1e21_V_per_m2": -13.6, "asymmetry": 0.6, "isotope": "17O", "quadrupole_coupling_size_MHz": 8.39, "highest_NQR_line_MHz": 2.37}, "O9": {"Vzz_1e21_V_per_m2": -13.7, "asymmetry": 0.65, "isotope": "17O", "quadrupole_coupling_size_MHz": 8.49, "highest_NQR_line_MHz": 2.38}, "O10": {"Vzz_1e21_V_per_m2": 17.0, "asymmetry": 0.15, "isotope": "17O", "quadrupole_coupling_size_MHz": 10.5, "highest_NQR_line_MHz": 3.14}, "O11": {"Vzz_1e21_V_per_m2": -11.9, "asymmetry": 0.74, "isotope": "17O", "quadrupole_coupling_size_MHz": 7.36, "highest_NQR_line_MHz": 2.03}, "O12": {"Vzz_1e21_V_per_m2": -13.4, "asymmetry": 0.85, "isotope": "17O", "quadrupole_coupling_size_MHz": 8.32, "highest_NQR_line_MHz": 2.25}}}, "ground_state": {"method": "r²SCAN+rVV10", "program": "our DFT code", "energy_above_hull_meV_per_atom": 5, "magnetic_order": "ferromagnetic", "kind_of_order_is_decided_in_this_method": false}, "notes_on_the_results": {"notes": ["By Löwdin's projections, I's p orbital along the axis of Vzz holds 0.84 electrons, and the two across it 0.82 each on average. These counts move charge from anions to cations, so they compare only between sites with like neighbours, and to about 0.03 electron. In our tests an imbalance of under 0.2 electron followed the gradient poorly.", "Where the asymmetry is near 1, Vzz's sign and axis say little.", "The remaining notes are on the crystal's structure and ground state.", "The magnetic order is undecided, since the lowest states are too close to rank with confidence."]}, "run_times": {"this_property": ["Our DFT code, r²SCAN+rVV10 single point with electric field gradients (58 atoms, 90 k-points, spin-polarised): 73 s on 16 vCPUs (AMD EPYC).", "Our DFT code, r²SCAN+rVV10 single point (58 atoms, 90 k-points, spin-polarised): 88 s on 16 vCPUs (AMD EPYC).", "Together these used 43 vCPU-minutes."]}}